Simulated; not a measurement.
{"formula": "CaPdUSe3", "space_group": "P2_1/m", "property": "magnetic ground state among collinear orders", "method": {"name": "r²SCAN", "program": "dft", "known_error": "On compounds of Ce, Yb and the actinides in our tests, it told rightly whether a magnet has a net moment or is an antiferromagnet in 29 of 41, and gave moments to 30 of 43 that have no magnetic order. Its competing phases and elements may have used any of our builds. Put on one zero, their energies agreed within 0.13 meV per atom in nine of ten, but about one magnetic run in fifty ended in another state."}, "notes": ["The moments are spins alone, and a site's is that within a sphere whose radius is about 0.4 of its atom's shortest bond.", "A label such as Se1 counts that element's sites, in the structure's order.", "The values with spin–orbit coupling rest on a further run, with no atom moved and the spins started along c. All the others leave it out. A small change in an actinide's spin doesn't show that the coupling matters little.", "The polarisation is averaged over about 0.1 eV.", "A partly filled 5f shell has several states in r²SCAN, and a calculation can end in one that is up to 0.1 eV per atom above the lowest, with another gap and another ranking of the magnetic orders. In our tests, r²SCAN's volumes for metals with moments on uranium ran from 4% too small to 7% too large.", "The moments on uranium are the spins alone, without the orbital moment, which opposes the spin and is usually as large or larger. The real moments on uranium, and their order, may be quite different, and in many such metals they vanish.", "DFT can miss strong correlation in the 5f bands of uranium, so the real states at the Fermi level may be quite different.", "r²SCAN can give a metal moments that are too large, or that the real one lacks, and can choose the wrong order."], "caution": "Some of these results are doubtful; see the notes after them.", "structure": {"cell": {"a": 7.807, "b": 4.053, "c": 9.755, "beta": 106.73}, "sites": [["Ca", "2e", 0.2531, 0.25, 0.2937], ["Pd", "2e", 0.1196, 0.25, 0.5565], ["U", "2e", 0.7, 0.25, 0.1771], ["Se", "2e", 0.0437, 0.25, 0.8179], ["Se", "2e", 0.5825, 0.25, 0.8628], ["Se", "2e", 0.6946, 0.25, 0.4634]], "relaxed_in": "r²SCAN", "starting_structure": "a calculated one from the Alexandria database"}, "values": {"magnetic_order": "ferromagnetic", "kind_of_order_is_decided_in_this_method": false, "net_moment_μB_per_formula_unit": 2.36, "magnetisation_T": 0.19, "site_moments_μB": {"Pd": -0.04, "U": 2.23, "Se1": -0.05, "Se2": -0.06, "Se3": -0.04}, "spin_polarisation_at_fermi_level_percent": 70, "with_spin_orbit": {"sizes_of_spin_moments_μB": {"U": 2.08}, "net_spin_moment_μB_per_formula_unit": 2.2}, "without_it_on_the_same_k_points": {"sizes_of_spin_moments_μB": {"U": 2.23}, "net_spin_moment_μB_per_formula_unit": 2.36}, "list_of_orders_from_another_structure_or_filling": [{"order": "spins opposed in all of the U–U pairs at 4.04 Å, half at 4.39 Å, half at 6.95 Å and half at 6.97 Å", "energy_meV_per_magnetic_atom": -13.2}, {"order": "spins opposed in none of the U–U pairs at 4.04 Å, none at 4.39 Å, all at 6.95 Å and none at 6.97 Å", "energy_meV_per_magnetic_atom": -0.2}, {"order": "parallel spins", "energy_meV_per_magnetic_atom": 0}, {"order": "spins opposed in none of the U–U pairs at 4.04 Å, none at 4.39 Å, all at 6.95 Å and all at 6.97 Å", "energy_meV_per_magnetic_atom": 0.1}]}, "ground_state": {"method": "r²SCAN", "program": "dft", "energy_above_hull_meV_per_atom": 63}, "notes_on_the_results": {"notes": ["By their coarse meshes of k-points, the list's energies can be several meV off.", "The runs in the list of orders had another structure, spin state or filling of the orbitals than the ground state, so their energies don't measure the coupling of its spins.", "The magnetic order is undecided, since an order that lay near or below parallel spins in rougher runs has no final run on this structure. The values are for the lowest that has one.", "This is the lowest state found from ten collinear starts. The list's distances and energies, per U, are from rougher runs with fewer k-points, on the structure to which parallel spins first relaxed. With the two compared states relaxed and with the full k-points, the best other state lies 32 meV per U higher. The list leaves out further states, from +2.0 up.", "Parallel spins gain 50 meV per U by a distortion that changes the crystal's symmetry, to which an opposed order led. Much of that gain may come from another filling of the f orbitals, and not from the atoms' moves.", "A distortion to a lower symmetry strains the crystal by up to 0.5% and shifts atoms by up to 0.03 Å, which is averaged out in the structure that is given. Before that averaging, U has 6 Se at 2.80 to 2.96 Å.", "Another order, which lay 0.2 meV per U below parallel spins in the rougher runs, has no final run on this state's structure. So their lead may be smaller."]}}